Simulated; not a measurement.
{"formula": "Cr2PaSbO8", "space_group": "I-4m2", "property": "orbital make-up of the electronic states", "method": {"name": "r²SCAN+U (U = 1 eV on Cr), with Löwdin's projections of the states", "program": "our DFT code", "known_error": "In our tests on eleven compounds of Cr to Ni, VASP's U, which acts on other orbitals than our DFT code's, gave the d states 1 to 9 points more of the valence edge, in one made the lowest empty state another band's, and moved the d states' centre up by up to 0.4 eV and the anion's p down by up to 0.6 in the five where those were compared, while another choice of orbitals often changes a share by 10 to 60% of itself."}, "notes": ["Our DFT code projects the states on free atoms' orbitals, made orthogonal by Löwdin's method, and our own script averages over energy, so counts and shares are approximate.", "A shell's centre is the mean energy of the middle 80% of its filled states, over all its element's atoms, and its marks are the means around their 10% and 90% points. Its count includes its share of the bonds, so a formally empty shell has one too.", "What a shell has below the lowest energy that is counted, as in the 2s bands of N, O and F, is left out, so its count can be short.", "Energies are from the valence-band top, and states are counted down to −12 eV, or −17 for Sb 5s. A shell may have gaps between its marks, so its centre is a mean and needn't be a level. Weight in a distant band can pull a mark far out, and the centre too.", "The U lowers the filled states of the shell that it acts on and raises the empty ones, so these figures depend on its size.", "In reality the 5f states of Pa are much changed by spin–orbit coupling and by correlation, which are left out, so their figures are only a rough guide.", "The shares of the highest filled and the lowest empty state are means over any states that are degenerate with them. Those within 0.3 eV can differ, since a flatter band nearby can outweigh that state.", "The rest of the states lies in shells that aren't named, such as most elements' outer s, or in no orbital, as between the atoms. Most metals' empty p shells aren't projected on, so their neighbours' counts and shares take in part of that weight.", "The d shell of Pa is wide enough to take in part of the neighbours' states, so its weight in the filled states can be too high.", "These states are calculated without spin–orbit coupling, which would split Sb 5p.", "The remaining notes are on the crystal's structure and ground state.", "Few compounds of Pa have been made, so a missing competing phase is likelier than usual.", "r²SCAN+U can choose the wrong magnetic order, or give one to a crystal that really has none."], "caution": "The crystal's structure or ground state is in some doubt; see the notes after the results.", "structure": {"cell": {"a": 7.04, "c": 6.468}, "sites": [["Cr", "2a", 0, 0, 0], ["Cr", "2c", 0, 0.5, 0.25], ["Pa", "2b", 0, 0, 0.5], ["Sb", "2d", 0, 0.5, 0.75], ["O", "8i", 0.18, 0, 0.1907], ["O", "8i", 0.3126, 0, 0.5692]], "relaxed_in": "r²SCAN+U (U = 1 eV on Cr)", "starting_structure": "a calculated one from the Alexandria database"}, "values": {"filled_shells": {"Cr 3d": {"electrons_per_atom": 4.0, "centre_eV": -4.14, "lower_mark_eV": -6.5, "upper_mark_eV": -0.8}, "Pa 6d": {"electrons_per_atom": 1.5, "centre_eV": -5.36, "lower_mark_eV": -6.8, "upper_mark_eV": -3.2}, "Pa 5f": {"electrons_per_atom": 1.4, "centre_eV": -3.74, "lower_mark_eV": -5.6, "upper_mark_eV": -0.9}, "Sb 5s": {"electrons_per_atom": 1.7, "centre_eV": -6.77, "lower_mark_eV": -9.8, "upper_mark_eV": -1.0}, "Sb 5p": {"electrons_per_atom": 1.2, "centre_eV": -5.93, "lower_mark_eV": -7.0, "upper_mark_eV": -2.8}, "O 2p": {"electrons_per_atom": 4.8, "centre_eV": -4.36, "lower_mark_eV": -6.5, "upper_mark_eV": -2.4}}, "shares_within_0.3_eV_of_the_valence_band_top_percent": {"O 2p": 39, "Cr 3d": 36, "Sb 5s": 9, "Pa 5f": 7, "Pa 6d": 2, "Sb 5p": 1, "the rest": 6}, "shares_within_0.3_eV_of_the_conduction_band_bottom_percent": {"Cr 3d": 54, "Pa 5f": 22, "O 2p": 15, "Pa 6d": 2, "Sb 5p": 2, "the rest": 5}, "shares_of_the_highest_filled_state_percent": {"Cr 3d": 40, "O 2p": 39, "Sb 5s": 7, "Pa 5f": 7, "Pa 6d": 1, "Sb 5p": 1, "the rest": 6}, "shares_of_the_lowest_empty_state_percent": {"Cr 3d": 62, "O 2p": 13, "Pa 5f": 12, "Sb 5p": 4, "Pa 6d": 2, "the rest": 6}, "other_spins_edge_below_the_valence_band_top_eV": 0.75, "other_spins_edge_above_the_conduction_band_bottom_eV": 0.87, "top_and_bottom_have_opposite_spins": false}, "ground_state": {"method": "r²SCAN+U", "program": "our DFT code", "energy_above_hull_meV_per_atom": 324, "magnetic_order": "ferromagnetic", "kind_of_order_is_decided_in_this_method": false}, "notes_on_the_results": {"notes": ["The remaining notes are on the crystal's structure and ground state.", "The magnetic order is undecided, since the lowest states are too close to rank with confidence.", "The gap depends on the order: in r²SCAN+U and on the same k-points, another state, with opposed spins and no net moment, has a gap that is 0.20 eV wider.", "The electrons with a U may settle in several states, and this is the lowest that a search found in this cell.", "In our tests on oxides of tetravalent or pentavalent Cr, so narrow a gap in r²SCAN with a U was typically a quarter of HSE06's. So it may be several times too narrow, though the only one that we could set against measurement was too wide."]}, "run_times": {"this_property": ["Our DFT code, r²SCAN+U single point with density of states (12 atoms, 6×6×6 k-mesh, 12×12×12 k-mesh for the density of states, spin-polarised): 70 s on 16 vCPUs (Intel Xeon)."]}}